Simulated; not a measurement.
{"formula": "Ba2MnO4", "space_group": "Pnma", "property": "relaxed structure and formation energy", "method": {"name": "r²SCAN+U (U = 1.7 eV on Mn)", "program": "dft", "known_error": "On oxides and halides with a U in our tests, it missed measured formation enthalpies by 0.03 eV per atom and volumes by 1% on average. Its competing phases and elements may have used any of our builds. Put on one zero, their energies agreed within 0.13 meV per atom in nine of ten, but about one magnetic run in fifty ended in another state."}, "notes": ["A learned potential took the relaxation's first steps, and DFT finished it. No distortion of lower symmetry was looked for, except any that an order of spins or orbitals brings, so the crystal may be unstable against one.", "The hull is built from a list of measured and predicted phases of these elements, in the same method. Most of those were relaxed by a learned potential and then loosely by DFT, which in a few left the potential's cell as it was.", "The energies of the metals with a U, and of O₂, F₂ and Cl₂, each have a shift that is fitted to measured formation enthalpies.", "A label such as Ba1 counts that element's sites, in the structure's order.", "The formation energy is relative to bcc Ba, Mn's fitted energy and O₂'s fitted energy.", "In our tests on oxides, the gap in r²SCAN with a U missed measured ones by 0.5 eV on average, and was about as often too wide as too narrow.", "r²SCAN+U can choose the wrong magnetic order, or give one to a crystal that really has none."], "caution": "Some of these results are doubtful; see the notes after them.", "values": {"formation_energy_eV_per_atom": -2.562, "energy_above_hull_meV_per_atom": 89, "band_gap_eV": 1.08, "gap_is_direct": true, "least_direct_gap_eV": 1.08, "density_g_per_cm3": 5.62, "volume_Å3_per_atom": 16.63, "magnetic_order": "antiferromagnetic", "kind_of_order_is_decided_in_this_method": true, "net_moment_μB_per_formula_unit": 0.0, "dimensions_of_bonding": 3, "is_polar": false, "nearest_neighbours_Å": {"Mn–O": 1.74, "Ba–O": 2.63}, "neighbours": {"Ba1": "9 O at 2.70 to 3.21 Å", "Ba2": "11 O (8 at 2.63 to 3.06 and 3 at 3.45 to 3.46 Å) and 1 Mn at 3.29 Å", "Mn": "4 O (2 at 1.74, 1 at 1.79 and 1 at 1.83 Å) [MnO₄ tetrahedron, angles 100 to 129°]", "O1": "1 Mn at 1.79 Å and 5 Ba (1 at 2.63 and 4 at 3.04 to 3.46 Å)", "O2": "1 Mn at 1.83 Å and 5 Ba at 2.70 to 2.96 Å", "O3": "1 Mn at 1.74 Å and 5 Ba (4 at 2.71 to 3.06 and 1 at 3.45 Å)"}, "shortest_distances_of_other_pairs_Å": {"Ba–Ba": 3.85}, "lowest_mixture_of_other_formulas": [{"formula": "Ba4Mn3O10", "space_group": "Cmce", "share_of_atoms": 0.809, "formation_energy_eV_per_atom": -2.608, "structure_is_from": "the Materials Project"}, {"formula": "BaO", "space_group": "Fm-3m", "share_of_atoms": 0.191, "formation_energy_eV_per_atom": -2.833, "structure_is_from": "the Materials Project"}], "energy_above_that_mixture_meV_per_atom": 89}, "structure": {"cell": {"a": 7.669, "b": 5.786, "c": 10.491}, "sites": [["Ba", "4c", 0.0004, 0.25, 0.1977], ["Ba", "4c", 0.3585, 0.25, 0.9172], ["Mn", "4c", 0.288, 0.25, 0.5754], ["O", "4c", 0.0169, 0.25, 0.8919], ["O", "4c", 0.1755, 0.25, 0.4212], ["O", "8d", 0.2011, 0, 0.6418]], "relaxed_in": "r²SCAN+U (U = 1.7 eV on Mn)", "before_relaxation": {"source": "a guess, made by putting other elements into another crystal's structure, and relaxing or resizing it with learned potentials", "space_group": "P2_1/c", "cell": {"a": 6.108, "b": 7.615, "c": 11.563, "beta": 117.87}, "sites": [["Ba", "4e", 0.0289, 0.0043, 0.3058], ["Ba", "4e", 0.3164, 0.1489, 0.0734], ["Mn", "4e", 0.3455, 0.7191, 0.083], ["O", "4e", 0.1494, 0.6859, 0.6414], ["O", "4e", 0.2387, 0.6812, 0.4262], ["O", "4e", 0.2802, 0.0057, 0.5843], ["O", "4e", 0.3409, 0.212, 0.8448]]}}, "notes_on_the_results": {"notes": ["The crystal's relaxation moved far from the starting structure.", "The crystal's relaxation began in space group P2_1/c with 28 atoms in the primitive cell, and ended within 0.03 Å of the higher symmetry of space group Pnma.", "Through its 9 O, Ba1 shares faces with 8 Ba, edges with 2 Ba and 3 Mn, and corners with 6 Ba and 3 Mn. Through its 11 O, Ba2 shares faces with 10 Ba and 2 Mn, edges with 2 Mn, and corners with 10 Ba and 1 Mn. Through its 4 O, Mn shares faces with 2 Ba, edges with 5 Ba, and corners with 4 Ba.", "Another structure of this formula, one from the Materials Project in space group I4/mmm, lies 62 meV per atom below the crystal. That structure has a formation energy of −2.624 eV per atom and 14.7 Å³ per atom, and is listed with 7 atoms in its primitive cell. On its own mesh of k-points, that structure's gap is 0.7 eV in r²SCAN+U (a full calculation may find another magnetic order, and a gap that differs by about 1 eV).", "The relaxed crystal is itself among the listed phases, one built by analogy with a form of Ba₂CrO₄.", "Occupations of the d shells' natural orbitals, out of 1 for each spin, with U = 1.7 eV on Mn: Mn, majority 0.99 × 2, 0.98, 0.48, 0.47 and minority 0.32, 0.31, 0.24, 0.19, 0.17.", "The electrons with a U may settle in several states, and this is the lowest that a search found in this cell.", "The band gap is direct, at the zone-boundary point k = (0, 0.5, 0.5). Here k is in the reciprocal axes of the conventional cell."]}, "run_times": {"relaxation_and_ground_state": ["The learned potential PET-OMat, first guess at the structure, which DFT may not use (28 atoms): 9 s on 4 vCPUs (Intel Xeon).", "r²SCAN+U single point, 15 runs (spin-polarised): from 10 s (28 atoms, 36 k-points, light settings) to 36 s (28 atoms, 96 k-points) on 16 vCPUs (AMD EPYC), summing to 5.2 min.", "r²SCAN+U single point, 3 runs (28 atoms, light settings): from 15 s (36 k-points) to 32 s (12 k-points, spin-polarised) on 4 vCPUs (AMD EPYC), summing to 77 s.", "r²SCAN+U search for the lowest filling of the orbitals, 2 runs (28 atoms, 6 k-points, spin-polarised, light settings): 39 to 56 s each on 4 vCPUs (AMD EPYC).", "r²SCAN+U relaxation, 9 runs (28 atoms, spin-polarised): from 28 s (24 k-points, 3 steps) to 86 s (90 k-points, 2 steps) on 16 vCPUs (AMD EPYC), summing to 8.5 min.", "r²SCAN+U single point with band energies, 3 runs (28 atoms, 90 k-points, spin-polarised): from 44 s (bands at 9 k-points) to 1.7 min (bands at 75 k-points) on 16 vCPUs (AMD EPYC), summing to 3.4 min.", "Together these used 4.8 vCPU-hours."]}}